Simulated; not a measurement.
{"formula": "Sr2CaGeN", "space_group": "P4/mmm", "property": "relaxed structure and formation energy", "method": {"name": "r²SCAN+rVV10", "program": "dft"}, "notes": ["A learned potential took the relaxation's first steps, and DFT finished it. No distortion of lower symmetry was looked for, except any that an order of spins or orbitals brings, so the crystal may be unstable against one.", "The hull is built from a list of measured and predicted phases of these elements, in the same method. Most of those were relaxed by a learned potential and then loosely by DFT, which in a few left the potential's cell as it was.", "The states at the Fermi level are averaged over about 0.1 eV.", "Our list of phases has no other structure of this formula, so none was compared."], "caution": "Some of these results are doubtful; see the notes after them.", "structure": {"cell": {"a": 5.172, "c": 4.724}, "sites": [["Sr", "2e", 0, 0.5, 0.5], ["Ca", "1a", 0, 0, 0], ["Ge", "1c", 0.5, 0.5, 0], ["N", "1b", 0, 0, 0.5]], "relaxed_in": "r²SCAN+rVV10", "before_relaxation": {"source": "a calculated one from the Alexandria database", "space_group": "P4/mmm", "cell": {"a": 5.228, "c": 4.773}, "sites": [["Sr", "2e", 0, 0.5, 0.5], ["Ca", "1a", 0, 0, 0], ["Ge", "1c", 0.5, 0.5, 0], ["N", "1b", 0, 0, 0.5]]}}, "values": {"formation_energy_eV_per_atom": -0.755, "energy_above_hull_meV_per_atom": 64, "cohesive_energy_eV_per_atom": 3.75, "band_gap_eV": 0.0, "states_at_fermi_level_per_eV_per_atom": 0.6, "unenhanced_sommerfeld_coefficient_mJ_per_K2_per_mol_of_atoms": 1.42, "density_g_per_cm3": 3.97, "volume_Å3_per_atom": 25.27, "magnetic_order": "ferromagnetic", "kind_of_order_is_decided_in_this_method": false, "net_moment_μB_per_formula_unit": 0.12, "dimensions_of_bonding": 3, "is_polar": false, "nearest_neighbours_Å": {"Ca–N": 2.36, "Sr–N": 2.59, "Sr–Ge": 3.5}, "neighbours": {"Sr": "2 N at 2.59 Å (180° apart), 4 Ca at 3.50 Å and 4 Ge at 3.50 Å", "Ca": "2 N at 2.36 Å (180° apart), 8 Sr at 3.50 Å and 4 Ge at 3.66 Å", "Ge": "8 Sr at 3.50 Å and 4 Ca at 3.66 Å [cuboctahedron]", "N": "2 Ca at 2.36 Å and 4 Sr at 2.59 Å [NCa₂Sr₄ octahedron]"}, "shortest_distances_of_other_pairs_Å": {"Sr–Sr": 3.66}, "lowest_mixture_of_other_formulas": [{"formula": "Sr2Ge", "space_group": "Pnma", "share_of_atoms": 0.514, "formation_energy_eV_per_atom": -0.665, "structure_is_from": "the Materials Project"}, {"formula": "Ca7GeN6", "space_group": "Pbcn", "share_of_atoms": 0.4, "formation_energy_eV_per_atom": -1.039, "structure_is_from": "the Materials Project"}, {"formula": "Sr2N", "space_group": "R-3m", "share_of_atoms": 0.086, "formation_energy_eV_per_atom": -0.724, "structure_is_from": "the Materials Project"}], "energy_above_that_mixture_meV_per_atom": 64}, "notes_on_the_results": {"notes": ["The formation energy is relative to fcc Sr (ferromagnetic in r²SCAN+rVV10, unlike the real metal; the moments lower that metal by about 8 meV per Sr atom), fcc Ca, diamond Ge and N₂ molecules.", "The magnetic order is undecided, since a rougher run with opposed spins, which are slight within the atomic spheres, ended near or below parallel spins and wasn't followed up. DFT often gives a metal weak moments that the real one lacks, so this one's may not be real."], "on_the_method": {"known_error": "On compounds with a large volume per atom in our tests, it missed measured formation enthalpies by 0.06 eV per atom and volumes by 1.7% on average. Its competing phases and elements may have used any of our builds. Put on one zero, their energies agreed within 0.13 meV per atom in nine of ten, but about one magnetic run in fifty ended in another state."}}, "run_times": {"relaxation_and_ground_state": ["The learned potential PET-MAD, first guess at the structure, which DFT may not use (5 atoms): 14 s on 4 vCPUs (AMD EPYC).", "r²SCAN+rVV10 single point, 10 runs: from 6 s (5 atoms, 256 k-points, spin-polarised, light settings) to 28 s (5 atoms, 686 k-points, spin-polarised) on 4 vCPUs (AMD EPYC), summing to 2.1 min.", "r²SCAN+rVV10 single point (10 atoms, 128 k-points, spin-polarised, light settings): 7 s on 16 vCPUs (AMD EPYC).", "r²SCAN+rVV10 relaxation (5 atoms, 288 k-points, spin-polarised, 5 steps): 10 s on 16 vCPUs (AMD EPYC).", "r²SCAN+rVV10 single point with band energies (5 atoms, 686 k-points, bands at 165 k-points, spin-polarised): 19 s on 16 vCPUs (AMD EPYC).", "Together these used 19 vCPU-minutes."]}}